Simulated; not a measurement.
{"formula": "LiCoAlF6", "space_group": "P4_2nm", "property": "electric field gradients and quadrupole couplings", "method": {"name": "r²SCAN+U (U = 2.3 eV on Co)", "program": "dft", "known_error": "In our tests on 74 crystals, none a known magnet or with a U, 83 quadrupole couplings lay typically 10% from the measured ones, but small ones can be far off, and in four salts with nearly degenerate d orbitals Fe's Mössbauer splittings were mostly 1.6 to 3 times too large."}, "notes": ["The gradients are for atoms at rest. Vzz is the tensor's principal value of largest size. A coupling is the size of eQVzz/h, for the isotope's tabulated quadrupole moment Q (Stone, IAEA, INDC(NDS)-0833, 2021). A site's number counts its element's sites in the structure's order.", "The gradients are those of the magnetic state, whose order, uneven filling of the orbitals or slight distortion can give a site a gradient or an asymmetry that the structure's symmetry forbids. Where it makes a site's atoms differ, the largest is given. An NQR line leaves out the hyperfine field of that order, which would split it.", "The remaining notes are on the crystal's structure and ground state.", "In our tests on five chlorides and bromides, the gap in r²SCAN with a U was up to 1.5 eV too narrow. We have tested no fluoride, whose gap may be several eV too narrow.", "r²SCAN+U can choose the wrong magnetic order, or give one to a crystal that really has none."], "caution": "Some of these results are doubtful; see the notes after them.", "structure": {"cell": {"a": 4.562, "c": 8.894}, "sites": [["Li", "2a", 0, 0, 0], ["Co", "2a", 0, 0, 0.3288], ["Al", "2a", 0, 0, 0.6647], ["F", "4c", 0.1905, 0.1905, 0.5146], ["F", "4c", 0.1877, 0.1877, 0.8169], ["F", "4c", 0.2185, 0.2185, 0.1626]], "relaxed_in": "r²SCAN+U (U = 2.3 eV on Co)", "starting_structure": "a guess, made by putting other elements into a known structure and scaling its cell"}, "values": {"sites": {"Li": {"Vzz_1e21_V_per_m2": 0.052, "asymmetry": 0.87, "isotope": "7Li", "quadrupole_coupling_size_MHz": 0.05, "highest_NQR_line_MHz": 0.028}, "Co": {"Vzz_1e21_V_per_m2": -10.0, "asymmetry": 0.21, "isotope": "59Co", "quadrupole_coupling_size_MHz": 102, "highest_NQR_line_MHz": 21.7}, "Al": {"Vzz_1e21_V_per_m2": 0.4, "asymmetry": 0.93, "Vzz_axis": "at right angles to c", "isotope": "27Al", "quadrupole_coupling_size_MHz": 1.43, "highest_NQR_line_MHz": 0.384}, "F1": {"Vzz_1e21_V_per_m2": -7.15, "asymmetry": 0.63}, "F2": {"Vzz_1e21_V_per_m2": 7.97, "asymmetry": 0.51}, "F3": {"Vzz_1e21_V_per_m2": 8.79, "asymmetry": 0.58}}}, "ground_state": {"method": "r²SCAN+U", "program": "dft", "energy_above_hull_meV_per_atom": 0, "magnetic_order": "antiferromagnetic", "kind_of_order_is_decided_in_this_method": false}, "notes_on_the_results": {"notes": ["By Löwdin's projections, Al's p orbital along the axis of Vzz holds 0.36 electrons, and the two across it 0.38 each on average. These counts move charge from anions to cations, so they compare only between sites with like neighbours, and to about 0.03 electron. In our tests an imbalance of under 0.2 electron followed the gradient poorly.", "Where the asymmetry is near 1, Vzz's sign and axis say little.", "The remaining notes are on the crystal's structure and ground state.", "The magnetic order is undecided, since the lowest states are too close to rank with confidence.", "The electrons with a U may settle in several states, and this is the lowest that a search found in this cell."]}, "run_times": {"this_property": ["r²SCAN+U single point with electric field gradients (36 atoms, 96 k-points, spin-polarised): 75 s on 16 vCPUs (Intel Xeon).", "r²SCAN+U single point (36 atoms, 96 k-points, spin-polarised): 83 s on 16 vCPUs (Intel Xeon).", "Together these used 42 vCPU-minutes."]}}